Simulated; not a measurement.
{"formula": "Cs6Au3I2Br", "space_group": "C2/m", "property": "Bader charges", "method": {"name": "r²SCAN+rVV10, with Bader's analysis of the density", "program": "our DFT code", "known_error": "In our tests on over 100 crystals, our DFT code's and VASP's mean charges of an element differed by 0.01 e in the median, and by about 0.3 e at most, in perchlorates, where our DFT code's match a calculation with all the electrons."}, "notes": ["A Bader charge is not an oxidation state: in a salt it's usually smaller, and in an alloy it also counts how the atoms share the space.", "Our own script averages the atoms' charges, and gives any maximum of the density on a bond between two like atoms of a non-metal or metalloid to those atoms.", "The values leave out spin–orbit coupling.", "The remaining notes are on the crystal's structure and ground state.", "In our tests on compounds of Rh, Ir, Pd, Pt or Au with oxygen or a halogen, the gap in r²SCAN+rVV10 was typically 30 to 50% narrower than HSE06's, which may itself be too wide."], "structure": {"cell": {"a": 8.98, "b": 15.541, "c": 9, "beta": 109.43}, "sites": [["Cs", "4i", 0.2677, 0, 0.7638], ["Cs", "8j", 0.2476, 0.3394, 0.7619], ["Au", "2a", 0, 0, 0], ["Au", "4g", 0, 0.3284, 0], ["I", "4h", 0, 0.1658, 0.5], ["Br", "2d", 0, 0.5, 0.5]], "relaxed_in": "r²SCAN+rVV10", "starting_structure": "a calculated one from the Alexandria database"}, "values": {"mean_charges_e": {"Cs": 0.8, "Au": -0.79, "I": -0.8, "Br": -0.84}, "mean_basin_volumes_Å3": {"Cs": 41.0, "Au": 52.0, "I": 62.0, "Br": 49.7}}, "ground_state": {"method": "r²SCAN+rVV10", "program": "our DFT code", "energy_above_hull_meV_per_atom": 82, "magnetic_order": "none"}, "notes_on_the_results": {"notes": ["The basins leave out 3% of the cell, where the density is under 0.001 electrons per bohr³."]}, "run_times": {"this_property": ["Our DFT code, r²SCAN+rVV10 single point with Bader charges (12 atoms, 84 k-points): 22 s on 16 vCPUs (Intel Xeon)."]}}